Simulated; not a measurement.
{"formula": "K3Ta2AsS11", "space_group": "Cc", "property": "relaxed structure and ground state", "method": {"name": "r²SCAN", "program": "ABINIT 10.8.3", "in_general": "The crystal is relaxed with density functional theory in ABINIT, a plane-wave PAW code, using r²SCAN, a meta-GGA functional, with spin. DFT starts from a learned potential's guess (PET-MAD or PET-OMat) where that lies near the starting structure, and from the starting structure too where the guess goes far. A few collinear magnetic orders are tried wherever a moment survives, and the relaxation keeps the starting symmetry unless such an order lowers it. All this is at 0 K, for perfectly ordered crystals, without zero-point energy, spin–orbit coupling, a Hubbard U or long-range dispersion forces. ABINIT's PAW files are the JTH set, which was made with PBE."}, "values": {"volume_Å3_per_atom": 25.56, "density_g_per_cm3": 3.47, "formation_energy_eV_per_atom": -0.985, "band_gap_eV": 2.12, "least_direct_gap_eV": 2.19, "magnetic_order": "none"}, "structure": {"cell": {"a": 14.447, "b": 12.693, "c": 9.616, "beta": 99.75}, "sites": [["K", "4a", 0, 0.0659, 0], ["K", "4a", 0.1233, 0.4132, 0.7599], ["K", "4a", 0.2456, 0.0712, 0.6602], ["Ta", "4a", 0.1998, 0.2301, 0.2806], ["Ta", "4a", 0.389, 0.2916, 0.0984], ["As", "4a", 0.4627, 0.1498, 0.8348], ["S", "4a", 0.0365, 0.1665, 0.6866], ["S", "4a", 0.0972, 0.3023, 0.073], ["S", "4a", 0.1175, 0.3484, 0.4272], ["S", "4a", 0.1331, 0.0803, 0.3329], ["S", "4a", 0.2051, 0.2048, 0.0269], ["S", "4a", 0.3026, 0.4563, 0.039], ["S", "4a", 0.3073, 0.4066, 0.2449], ["S", "4a", 0.3314, 0.2511, 0.4798], ["S", "4a", 0.367, 0.167, 0.3105], ["S", "4a", 0.4001, 0.3104, 0.8445], ["S", "4a", 0.4063, 0.0997, 0.0328]], "relaxed_in": "r²SCAN", "starting_structure": "a measured one from the Crystallography Open Database", "before_relaxation": {"space_group": "Cc", "cell": {"a": 14.257, "b": 12.415, "c": 9.451, "beta": 100.12}, "sites": [["K", "4a", 0, 0.0671, 0], ["K", "4a", 0.1236, 0.4172, 0.7559], ["K", "4a", 0.2477, 0.0752, 0.6657], ["Ta", "4a", 0.2015, 0.2287, 0.2781], ["Ta", "4a", 0.3895, 0.2894, 0.094], ["As", "4a", 0.4659, 0.1484, 0.8279], ["S", "4a", 0.0386, 0.1686, 0.6828], ["S", "4a", 0.0967, 0.3052, 0.0686], ["S", "4a", 0.1202, 0.3489, 0.4289], ["S", "4a", 0.1321, 0.0787, 0.3321], ["S", "4a", 0.2045, 0.2043, 0.0201], ["S", "4a", 0.3028, 0.4581, 0.035], ["S", "4a", 0.3089, 0.4073, 0.2439], ["S", "4a", 0.336, 0.2475, 0.4804], ["S", "4a", 0.3691, 0.1612, 0.3073], ["S", "4a", 0.3999, 0.3108, 0.8359], ["S", "4a", 0.4057, 0.0947, 0.0237]]}}, "measured": ["Measured at 100 K: a = 14.257 Å, b = 12.415 Å, c = 9.451 Å and β = 100.12° (Bera et al., Journal of the American Chemical Society, 2008; COD 4101693). The relaxed volume is 5.5% larger. In the measured cell, the relaxed fractional coordinates put every atom within 0.10 Å of its measured place."], "notes_on_the_results": {"notes": ["Relaxed K₃Ta₂AsS₁₁: space group Cc, 34 atoms in the primitive cell, 25.56 Å³ per atom, 3.47 g/cm³", "Neighbours: K1 has 10 S at 3.25 to 3.76 Å [2 more S at 4.14 to 4.16 Å]. K2 has 11 S at 3.29 to 4.02 Å and 1 As at 3.94 Å [1 more S at 4.15 Å]. K3 has 10 S at 3.16 to 4.04 Å and 1 As at 3.44 Å [1 more S at 4.22 Å]. Ta1 has 7 S at 2.23 to 2.78 Å [distorted TaS₇ pentagonal bipyramid]. Ta2 has 7 S at 2.22 to 2.85 Å [distorted TaS₇ pentagonal bipyramid]. As has 3 S (1 at 2.24, 1 at 2.26 and 1 at 2.28 Å) and 2 K at 3.44 and 3.94 Å. S1 and S4 have 1 Ta at 2.22 to 2.23 Å and 4 K at 3.16 to 3.45 Å. S2, S6 and S8 have 1 S at 2.07 to 2.09 Å, 1 Ta at 2.45 to 2.47 Å (S–S–Ta 65 to 66°) and 2 K at 3.24 to 3.44 Å. S3 has 1 As at 2.26 Å, 1 Ta at 2.49 Å (As–S–Ta 109°) and 2 K at 3.29 and 3.43 Å. S5 has 1 S at 2.09 Å, 2 Ta at 2.47 and 2.85 Å and 3 K (1 at 3.42 and 2 at 3.74 Å). S7 has 1 S at 2.07 Å, 2 Ta at 2.46 and 2.78 Å and 2 K at 3.40 and 3.53 Å. S9 has 1 S at 2.08 Å, 2 Ta at 2.51 and 2.64 Å and 2 K at 3.67 and 3.95 Å. S10 has 1 As at 2.24 Å, 1 Ta at 2.48 Å (As–S–Ta 93°) and 1 K at 3.76 Å. S11 has 1 As at 2.28 Å, 1 Ta at 2.54 Å (As–S–Ta 90°) and 3 K (1 at 3.51, 1 at 3.54 and 1 at 3.94 Å). The shortest Ta–Ta distance is 3.57 Å.", "Formation energy: −0.985 eV per atom, from bcc K (space group Im-3m), bcc Ta (space group Im-3m), black As (space group Cmce, not its usual form) and orthorhombic S₈ (space group Fddd).", "Magnetism: no moments survive from a start with parallel spins.", "Band gap (r²SCAN): 2.12 eV, indirect, from the zone-boundary point k = (1, 0, 0) to a point near k = (0.86, 0, −0.58). At their nearest, the two edges' k-points lie 0.28 Å⁻¹ apart. The least direct gap is 2.19 eV, at a point near k = (0.2, 0.8, −0.37). Here k is in the reciprocal axes of the conventional cell."]}, "run_times": {"this_calculation": ["The learned potential PET-MAD, first guess at the structure, which DFT may not use (34 atoms): 16 s on 4 vCPUs (AMD EPYC).", "ABINIT, r²SCAN single point, 2 runs (34 atoms): 10 min (24 k-points) and 15 min (9 k-points, spin-polarised, light settings) on 16 vCPUs.", "The learned potential PET-OMat, finite-difference Hessian to precondition DFT's relaxation (34 atoms): 25 s on 4 vCPUs (AMD EPYC).", "ABINIT, r²SCAN relaxation (34 atoms, 9 k-points, 4 steps): 24 min on 16 vCPUs (Intel Xeon).", "ABINIT, r²SCAN single point with band energies (34 atoms, 12 k-points, bands at 142 k-points): 47 min on 16 vCPUs (Intel Xeon).", "Together these used 26 vCPU-hours."]}}